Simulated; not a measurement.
{"formula": "Ti2Pt9Sb", "space_group": "P4/mmm", "property": "optical response and colour of a metal", "method": {"name": "r²SCAN", "program": "dft", "known_error": "In our tests on 21 metals, its reflectance near 633 nm missed the measured one by 4 percentage points in the median, but by 19 to 28 in copper, TiN and AuAl₂, and in an earlier test by 38 in VN."}, "notes": ["The spectrum is that of independent particles, without local fields or spin–orbit coupling. The free electrons' damping isn't calculated, but taken as 0.1 eV. The transitions between bands are smeared by 0.1 eV, and their lifetimes, which would smooth peaks and dips, are left out.", "A reflectance is a flat surface's at normal incidence, and the colour is that of its mirror reflection in daylight. They and ε are means over polarisations. The film is free-standing and has that mean ε, and the sunlight is AM1.5G. The sphere is far smaller than the wavelength, and a value for a range is a mean over photon energy.", "The lowest plasmon is taken as the first energy at which ε₁ rises through zero with an ε₂ under 2, or under 5 if that zero is sharp."], "structure": {"cell": {"a": 3.953, "c": 12}, "sites": [["Ti", "2g", 0, 0, 0.337], ["Pt", "1c", 0.5, 0.5, 0], ["Pt", "2e", 0, 0.5, 0.5], ["Pt", "2h", 0.5, 0.5, 0.3386], ["Pt", "4i", 0, 0.5, 0.18], ["Sb", "1a", 0, 0, 0]], "relaxed_in": "r²SCAN", "starting_structure": "a calculated one from the Alexandria database"}, "values": {"unscreened_plasma_energy_of_free_electrons_eV": 2.31, "least_unscreened_plasma_energy_over_polarisations_eV": 1.76, "polarisation_of_plasmon_and_onset": "across c", "lowest_plasmon_eV": null, "interband_onset_eV": null, "reflectance_percent": {"450 nm": 63, "550 nm": 61, "633 nm": 57, "650 nm": 57}, "permittivity_at_633_nm": {"ε1": 19, "ε2": 34}, "interband_ε2": {"0.5 eV": 40, "0.75 eV": 39, "1 eV": 48, "1.25 eV": 36, "1.5 eV": 27, "2 eV": 34, "3 eV": 28, "5 eV": 7.8}, "colour_CIELAB": {"L*": 82, "a*": -2, "b*": -3, "C*": 3}, "sunlight_absorbed_by_an_opaque_piece_percent": 41, "daylight_through_a_10_nm_film_percent": 10, "width_of_hyperbolic_range_eV": 0.0, "absorption_of_a_small_sphere_in_water_um2_per_um3": {"400 to 700 nm": 6.9, "700 to 1350 nm": 3.1}, "mean_interband_ε2_from_800_to_2500_nm": 38}, "ground_state": {"method": "r²SCAN", "program": "dft", "energy_above_hull_meV_per_atom": 52, "magnetic_order": "none"}, "notes_on_the_results": {"notes": ["The free electrons' plasma energy is 2.31 eV (2.5 across c and 1.8 along c). The plasmon is given for light polarised across c, where the crystal conducts best. That polarisation's ε₁ first rises through zero at 0.31 eV, but with an ε₂ of 64 that is too damped to count as a plasmon. That polarisation has no plasmon up to 24 eV.", "Up to 8 eV, the mean ε₂ of the transitions between bands has local peaks of 49 at 1.0 eV and 41 at 2.4 eV. For light polarised across c, the ε₂ of the transitions between bands is already over 1 at 0.3 eV, the lowest energy that is looked at, so no onset is given.", "At 633 nm, depending on the polarisation, it reflects 59% across c and 54% along c, a contrast of 5 points.", "The absorption of a small sphere of it in water has no strong, clear peak between 0.5 and 5 eV, but rises to 69 μm² per μm³ by 5 eV. The sphere's plasmon needs ε₁ near −3.5 and a small ε₂."]}, "run_times": {"this_property": ["r²SCAN single point with independent-particle optics (12 atoms, 324 k-points, 162-point k-mesh for the optics, 214 bands, k·p interpolation between the k-points): 5.0 min on 4 vCPUs (Intel Xeon)."]}}